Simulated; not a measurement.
{"material": "A free film of monoclinic (P2₁/c) ZrO2 with (-111) faces, 6 layers of cations thick, at its crystal's own lattice, bare, doped with 1 × (1 Y for Zr and 1 interstitial H) in the cell", "series": ["A free film of monoclinic (P2₁/c) ZrO2 with (-111) faces, 6 layers of cations thick, at its crystal's own lattice, bare, doped with 1 × (a dopant's neutral group) in the cell. What changes is the dopant.", "A free film of a compound in the phase monoclinic (P2₁/c) with (-111) faces, 6 layers of cations thick, at its crystal's own lattice, bare, doped with 1 × (1 Y for the host's cation and 1 interstitial H) in the cell. What changes is the compound.", "A free film of ZrO2, 6 layers of cations thick, with 4 in each, at its crystal's own lattice, doped with 1 × (1 Y for Zr and 1 interstitial H) in the cell. What changes is the phase and its face."], "method": "Plane-wave PAW DFT in VASP 6.6.1, with static nuclei and a 600 eV cutoff, on a neutral periodic film of Zr23YO48H with 14 Å of vacuum and a dipole correction. It was cut from the crystal's r²SCAN+rVV10 structure (indexed on a cell of 5.130, 5.234 and 5.291 Å at 90.0°, 99.1° and 90.0°), with a face of 6.760 × 7.328 Å at 63.6°. Energies are on a 1×2 k-mesh that is shifted off Γ. Levels are on a 2×2 one with Γ, which can miss a band's edge, and so are HSE06's energies, as differences from r²SCAN+rVV10's. One-shot HSE06 is HSE06's energy and levels on r²SCAN+rVV10's orbitals, without self-consistency. There is no vibrational energy, substrate or electrode. The cell has 24 cation sites, 4 in each layer, so the dopants aren't dilute. At each depth the learned potential PET-MAD, with an electrostatic term of ours, searched their sites and surroundings, from the undoped film's r²SCAN+rVV10 structure. The dopants stay in the named layers of cations, or for an anion beside them, and anything that only balances their charge may lie about a layer further. The middle is only 2 layers under a face's, so it isn't the bulk. It is both central layers, which dopants may share, so the sign of the vacuum's step there can depend on which the search took. r²SCAN+rVV10 relaxed the lowest few, with every atom free and steps from PET-MAD, and the other functionals' values are single points on the lowest that keeps the phase, or failing that the lowest. For the solution energy the undoped film takes up 1 cation of bixbyite Y2O3 and 0.5 H2O and gives off 1 cation of monoclinic ZrO2, with molecules as free ones at 0 K. By our own mark, a doped film keeps its phase if the bonds of the half of its cations that lie furthest from the dopants are, as vectors, within 0.16 Å of the undoped film's on average.", "known_errors": ["r²SCAN+rVV10's segregation energies, against 4 estimated from annealed surfaces (Y in ZrO2 and Al2O3, Ca in MgO and Mg in Al2O3): 143% off on average (our mark is 50%), and 3 are too large in size; 4 of 4 have the right sign. This missed our marks. Their trends across dopants, and the solution energies, are unchecked.", "The crystals' ionisation energies in HSE06, one-shot or self-consistent, against 9 from photoemission on oxides and GaN: 7% off on average (our mark is 10%), and 3 are too large in size; the changes between them are 71% off (mark 50%), and 24 of 27 go the right way. This missed our marks.", "A search with twice the effort, from another seed, found a lower form, by over 0.05 eV a cell, in 3 of 35 of the dopants' depths that keep their phase. The largest gain was 1.05 eV a cell, or 70% of their mean solution energy.", "In PBEsol, Quantum ESPRESSO's energies for each area differ from VASP's by 1.1% on average, in 82 of our bare films.", "On average over the 319 of our bare ZrO2 films that had both, one-shot HSE06 differs from self-consistent HSE06 by 0.2% in the energy for each area, +0.05 eV (+0.6%) in the ionisation energy and +0.12 eV (+2.4%) in the gap.", "A dopant's own empty level may be further off. One-shot gaps are wider than self-consistent ones by 10% in TiO2, 32% in CeO2, and within 5% of them in our other compounds that had both.", "A doped film often has several nearly tied forms, and which is lowest can change the vacuum's step by 1 eV, or as much as its whole size."], "thickness_at_the_crystal's_density_nm": 1.9, "segregation_energy_eV_per_Y": {"about": "The film's energy with the dopants there, over that with them in its middle.", "in the top layer": {"r²SCAN+rVV10": -1.591, "r²SCAN": -1.586, "PBEsol": -1.444, "LDA": -1.448, "one-shot HSE06": -1.665, "methods_agree_on_the_sign": "yes"}, "in the second layer": {"r²SCAN+rVV10": 0.018, "r²SCAN": 0.029, "PBEsol": 0.017, "LDA": -0.001, "one-shot HSE06": 0.03, "methods_agree_on_the_sign": "too close to tell"}}, "about_the_edges": "Against the vacuum beside each face. The film's own edges are its last filled and first empty levels, wherever in the film they lie.", "the_undoped_film's_own_edges_eV": {"r²SCAN+rVV10": {"top": {"ionisation_energy": 6.85, "electron_affinity": 2.96}, "bottom": {"ionisation_energy": 6.85, "electron_affinity": 2.95}, "gap": 3.89}, "one-shot HSE06": {"top": {"ionisation_energy": 7.6, "electron_affinity": 2.52}, "bottom": {"ionisation_energy": 7.59, "electron_affinity": 2.52}, "gap": 5.08}}, "about_the_sites": "Coordinations are Hoppe's effective ones, with their weighted bond lengths, and charges are Bader's.", "with_the_dopants": {"in the top layer": {"search": "PET-MAD relaxed 617 starts, of which 0 left the phase, and r²SCAN+rVV10 relaxed 3. Of PET-MAD's starts, 1 came from the forms that like dopants or hosts take. The others ended +0.04 and +0.08 eV from this one.", "r²SCAN+rVV10_change_in_the_bonds_far_from_them_A": 0.0, "that_change_in_each_layer_from_the_top_A": [0.2, 0.06, 0.02, 0.01, 0.0, 0.0], "solution_energy_eV_per_Y": {"r²SCAN+rVV10": -1.615, "r²SCAN": -1.506, "PBEsol": -1.427, "LDA": -1.691, "one-shot HSE06": -1.46, "methods_agree_on_the_sign": "yes"}, "change_from_the_undoped_film_in_the_top's_vacuum_over_the_bottom's_eV": {"r²SCAN+rVV10": -0.84, "r²SCAN": -0.84, "PBEsol": -0.82, "LDA": -0.83}, "the_film's_own_edges_eV": {"r²SCAN+rVV10": {"top": {"ionisation_energy": 6.01, "electron_affinity": 2.12}, "bottom": {"ionisation_energy": 6.84, "electron_affinity": 2.96}, "gap": 3.88}, "one-shot HSE06": {"top": {"ionisation_energy": 6.75, "electron_affinity": 1.68}, "bottom": {"ionisation_energy": 7.59, "electron_affinity": 2.52}, "gap": 5.07}}, "r²SCAN+rVV10_sites": [{"what": "Y", "depth_under_the_top_layer_A": -0.21, "coordination": 5.8, "bond_A": 2.277, "bader_charge_e": 2.24}, {"what": "H", "depth_under_the_top_layer_A": -1.93, "distances_to_those_before_A": [3.43]}]}, "in the second layer": {"search": "PET-MAD relaxed 618 starts, of which 0 left the phase, and r²SCAN+rVV10 relaxed 3. Of PET-MAD's starts, 2 came from the forms that like dopants or hosts take. The others ended +0.01 and +0.06 eV from this one.", "r²SCAN+rVV10_change_in_the_bonds_far_from_them_A": 0.02, "that_change_in_each_layer_from_the_top_A": [0.05, 0.13, 0.08, 0.03, 0.01, 0.01], "solution_energy_eV_per_Y": {"r²SCAN+rVV10": -0.006, "r²SCAN": 0.109, "PBEsol": 0.033, "LDA": -0.244, "one-shot HSE06": 0.236, "methods_agree_on_the_sign": "no"}, "change_from_the_undoped_film_in_the_top's_vacuum_over_the_bottom's_eV": {"r²SCAN+rVV10": 0.08, "r²SCAN": 0.08, "PBEsol": 0.08, "LDA": 0.08}, "the_film's_own_edges_eV": {"r²SCAN+rVV10": {"top": {"ionisation_energy": 6.77, "electron_affinity": 2.99}, "bottom": {"ionisation_energy": 6.69, "electron_affinity": 2.91}, "gap": 3.78}, "one-shot HSE06": {"top": {"ionisation_energy": 7.53, "electron_affinity": 2.55}, "bottom": {"ionisation_energy": 7.45, "electron_affinity": 2.47}, "gap": 4.98}}, "r²SCAN+rVV10_sites": [{"what": "Y", "depth_under_the_top_layer_A": 3.54, "coordination": 6.8, "bond_A": 2.259, "bader_charge_e": 2.24}, {"what": "H", "depth_under_the_top_layer_A": 4.49, "distances_to_those_before_A": [2.69]}]}, "in the middle": {"search": "PET-MAD relaxed 634 starts, of which 0 left the phase, and r²SCAN+rVV10 relaxed 3. Of PET-MAD's starts, 5 came from the forms that like dopants or hosts take. The others ended +0.04 and +0.07 eV from this one.", "r²SCAN+rVV10_change_in_the_bonds_far_from_them_A": 0.02, "that_change_in_each_layer_from_the_top_A": [0.04, 0.08, 0.13, 0.04, 0.01, 0.0], "solution_energy_eV_per_Y": {"r²SCAN+rVV10": -0.023, "r²SCAN": 0.08, "PBEsol": 0.016, "LDA": -0.243, "one-shot HSE06": 0.206, "methods_agree_on_the_sign": "no"}, "change_from_the_undoped_film_in_the_top's_vacuum_over_the_bottom's_eV": {"r²SCAN+rVV10": -0.14, "r²SCAN": -0.15, "PBEsol": -0.14, "LDA": -0.14}, "the_film's_own_edges_eV": {"r²SCAN+rVV10": {"top": {"ionisation_energy": 6.7, "electron_affinity": 2.8}, "bottom": {"ionisation_energy": 6.84, "electron_affinity": 2.94}, "gap": 3.9}, "one-shot HSE06": {"top": {"ionisation_energy": 7.45, "electron_affinity": 2.36}, "bottom": {"ionisation_energy": 7.59, "electron_affinity": 2.5}, "gap": 5.09}}, "r²SCAN+rVV10_sites": [{"what": "Y", "depth_under_the_top_layer_A": 6.1, "coordination": 6.8, "bond_A": 2.259, "bader_charge_e": 2.24}, {"what": "H", "depth_under_the_top_layer_A": 5.09, "distances_to_those_before_A": [2.69]}]}}, "r²SCAN+rVV10_structure_with_the_dopants_in_the_top_layer": {"cell_A": [[6.76, 0.0, 0.0], [3.255, 6.566, 0.0], [0.0, 0.0, 33.0]], "fractional_positions": {"H": "0.5597 0.7432 0.7883", "O": "0.4692 0.8558 0.7712; 0.8594 0.9645 0.7554; 0.3451 0.5195 0.7549; 0.1011 0.1542 0.7393; 0.8280 0.5442 0.7390; 0.4884 0.1706 0.7089; 0.0452 0.7030 0.6994; 0.4155 0.8053 0.6929; 0.7850 0.2437 0.6710; 0.1437 0.3572 0.6604; 0.7020 0.8759 0.6541; 0.3856 0.5247 0.6378; 0.1107 0.9025 0.6274; 0.7928 0.5501 0.6124; 0.3515 0.0733 0.6075; 0.7131 0.1889 0.5956; 0.0909 0.6022 0.5740; 0.4487 0.7244 0.5633; 0.0080 0.2471 0.5574; 0.6908 0.8947 0.5435; 0.4140 0.2702 0.5307; 0.0966 0.9177 0.5167; 0.6563 0.4401 0.5107; 0.0125 0.5643 0.4990; 0.3968 0.9678 0.4790; 0.7535 0.0912 0.4672; 0.3134 0.6142 0.4612; 0.9953 0.2621 0.4474; 0.7183 0.6365 0.4344; 0.4013 0.2847 0.4209; 0.9606 0.8072 0.4147; 0.3177 0.9319 0.4033; 0.6982 0.3374 0.3825; 0.0605 0.4566 0.3714; 0.6166 0.9833 0.3653; 0.3025 0.6276 0.3520; 0.0234 0.0059 0.3388; 0.7099 0.6531 0.3249; 0.2648 0.1767 0.3182; 0.6237 0.2882 0.3065; 0.0129 0.7020 0.2874; 0.3654 0.8313 0.2768; 0.9196 0.3556 0.2708; 0.5961 0.9998 0.2467; 0.3278 0.3626 0.2393; 0.0291 0.0294 0.2281; 0.5631 0.5406 0.2250; 0.9415 0.6725 0.2117", "Zr": "0.1991 0.8387 0.7386; 0.1655 0.3928 0.7242; 0.6970 0.8426 0.7200; 0.5116 0.2146 0.6443; 0.0301 0.6646 0.6346; 0.4656 0.7648 0.6307; 0.9880 0.2131 0.6230; 0.8098 0.5841 0.5472; 0.3348 0.0320 0.5397; 0.7705 0.1325 0.5345; 0.2953 0.5811 0.5264; 0.1154 0.9512 0.4512; 0.6397 0.3983 0.4435; 0.0742 0.5004 0.4386; 0.5987 0.9473 0.4307; 0.4188 0.3185 0.3559; 0.9439 0.7676 0.3478; 0.3838 0.8626 0.3419; 0.9018 0.3188 0.3348; 0.2426 0.1347 0.2552; 0.7323 0.6850 0.2550; 0.6831 0.2429 0.2468; 0.1963 0.6864 0.2386", "Y": "0.7215 0.2945 0.7361"}}, "run_times": ["a crystal's r²SCAN+rVV10 relaxation in VASP, with steps from PET-MAD (12 atoms): 274 s on 16 vCPUs (AMD EPYC).", "a search of the faces with the learned potential PET-MAD, 2 runs (72 atoms): 107 to 313 s each on 16 vCPUs (Intel Xeon).", "a film's r²SCAN+rVV10 relaxation in VASP, with steps from PET-MAD, 10 runs (72 to 73 atoms): 894 to 3,007 s each on 16 vCPUs (AMD EPYC).", "a search of the dopants' sites with the learned potential PET-MAD, 12 runs (73 atoms): 169 to 320 s each on 32 vCPUs (AMD EPYC, Intel Xeon).", "a search of the dopants' sites with the learned potential PET-MAD, 3 runs (73 atoms): 41 to 102 s each on 8 vCPUs (AMD EPYC).", "a film's single points in VASP, in r²SCAN+rVV10, r²SCAN, PBEsol and the LDA, with Bader's charges by critic2, 4 runs (72 to 73 atoms): 1,236 to 2,043 s each on 16 vCPUs (AMD EPYC, Intel Xeon).", "a film's one-shot HSE06 single point in VASP, after one in r²SCAN+rVV10, 4 runs (72 to 73 atoms): 1,086 to 1,466 s each on 32 vCPUs (AMD EPYC, Intel Xeon).", "a crystal's single points in VASP, in r²SCAN+rVV10, r²SCAN, PBEsol and the LDA, with Bader's charges by critic2 (12 atoms): 253 s on 8 vCPUs (AMD EPYC).", "a crystal's one-shot HSE06 single point in VASP, after one in r²SCAN+rVV10, 2 runs (12 atoms): 197 to 276 s each on 8 vCPUs (AMD EPYC).", "a crystal's r²SCAN+rVV10 relaxation in VASP, with steps from PET-MAD (40 atoms): 1,171 s on 32 vCPUs (AMD EPYC).", "a crystal's single points in VASP, in r²SCAN+rVV10, r²SCAN, PBEsol and the LDA, with Bader's charges by critic2 (40 atoms): 1,337 s on 32 vCPUs (AMD EPYC).", "a crystal's one-shot HSE06 single point in VASP, after one in r²SCAN+rVV10 (40 atoms): 751 s on 16 vCPUs (AMD EPYC).", "a crystal's single points in VASP, in r²SCAN+rVV10, r²SCAN, PBEsol and the LDA, with Bader's charges by critic2 (12 atoms): 179 s on 16 vCPUs (AMD EPYC).", "a molecule's r²SCAN+rVV10 relaxation in VASP, and its single points in the other functionals (3 atoms): 457 s on 16 vCPUs (AMD EPYC)."]}